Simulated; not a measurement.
{"formula": "LiVO(PO4)", "space_group": "Pnma", "property": "a calculation that gave no result", "of": {"calculation": "magnetocrystalline anisotropy", "settings": {"functional": "r2SCAN", "self-consistent": false}}, "method": {"name": "magnetocrystalline anisotropy, for the crystal as relaxed in r²SCAN+U (U = 1 eV on V)", "program": "dft"}, "notes": ["The remaining notes are on the crystal's structure and ground state.", "r²SCAN+U can choose the wrong magnetic order, or give one to a crystal that really has none.", "A U can give moments to a compound with one d electron that really has none, as it does the metal SrVO₃, and VO₂, whose ions really pair."], "structure": {"cell": {"a": 7.374, "b": 6.297, "c": 7.215}, "sites": [["Li", "4a", 0, 0, 0], ["V", "4c", 0.1716, 0.25, 0.2792], ["P", "4c", 0.3744, 0.25, 0.8742], ["O", "4c", 0.0467, 0.25, 0.5097], ["O", "4c", 0.2035, 0.25, -0.0012], ["O", "4c", 0.3864, 0.25, 0.3413], ["O", "8d", 0.1286, 0.5555, 0.245]], "relaxed_in": "r²SCAN+U (U = 1 eV on V)", "starting_structure": "a calculated one from the Materials Project"}, "ground_state": {"method": "r²SCAN+U", "program": "dft", "energy_above_hull_meV_per_atom": 0, "magnetic_order": "antiferromagnetic"}, "notes_on_the_results": {"notes": ["The anisotropy is not settled, since the spins' response to spin–orbit coupling could not be solved in second variation. Self-consistent runs, which don't need that response, weren't made."]}, "run_times": {"this_calculation": ["r²SCAN single point with force-theorem magnetic anisotropy, stopped by an error (32 atoms, 36 k-points, spin-polarised): 63 s on 16 vCPUs (AMD EPYC).", "r²SCAN single point (32 atoms, 36 k-points, spin-polarised): 1.7 min on 4 vCPUs (AMD EPYC).", "pymatgen, Ewald sums of magnetic dipoles: 1 s on 4 vCPUs (AMD EPYC).", "Together these used 24 vCPU-minutes."]}}